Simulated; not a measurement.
{"material": "amorphous Hf₉₂Ge₈ oxide", "nominal_atomic_percent": {"Ge": 2.67, "Hf": 30.67, "O": 66.67}, "how_its_cells_were_made": "The learned potential PET-MAD-S 1.6 cooled 6 melts of about 100 atoms (starting temperature 4100 to 4400 K) at 91 to 97 K/ps, with its pressure corrected to DFT's, to 45% of their starting temperature, and then to 300 K in a few ps. VASP, in r²SCAN+rVV10 without spin, then relaxed each glass's atoms and volume at 0 K. Springs kept the hot anions from pairing. So fast a quench leaves more disorder than a real glass has, and the composition may really crystallise or unmix.", "cell": "Number 3 of 6. One cell's values scatter about the glass's.", "atoms_in_the_cell": {"Ge": 3, "Hf": 30, "O": 66}, "structure": {"method": "A learned potential's quench, last relaxed in r²SCAN+rVV10 by our DFT code.", "cubic_cell_side_angstrom": 10.642, "positions_angstrom": {"Ge": [[8.19, 4.59, 0.5], [9.04, 2.99, 6.2], [5.66, 5.38, 4.9]], "Hf": [[0.65, 3.28, 10.56], [3.64, 4.18, 6.81], [10.06, 10.17, 5.62], [3.72, 2.45, 9.36], [7.1, 9.81, 3.1], [1.53, 0.06, 10.57], [6.23, 5.29, 8.57], [10.34, 9.17, 2.5], [8.09, 7.06, 6.6], [1.32, 1.23, 3.41], [5.48, 6.44, 1.61], [7.83, 9.95, 10.2], [6.15, 2.01, 4.6], [1.44, 6.65, 1.63], [4.81, 7.68, 6.96], [1.91, 7.42, 5.12], [3.27, 6.24, 9.69], [0.43, 5.34, 7.69], [8.63, 6.37, 3.15], [10.63, 8.29, 8.47], [3.5, 10.19, 5.25], [0.74, 4.36, 4.37], [4.46, 9.85, 9.3], [6.89, 10.14, 6.53], [9.11, 2.5, 2.95], [6.94, 2.08, 8.57], [3.84, 9.27, 2.17], [1.04, 1.43, 7.69], [3.53, 3.54, 1.94], [6.18, 1.81, 1.27]], "O": [[3.41, 10.04, 0.37], [0.54, 3.43, 8.44], [7.66, 0.16, 8.28], [8.52, 9.9, 1.5], [9.01, 8.61, 9.49], [3.51, 7.2, 0.97], [4.33, 5.85, 7.84], [10.61, 2.53, 4.36], [8.02, 10.54, 4.96], [2.43, 2.23, 0.39], [8.91, 8.9, 6.73], [0.44, 8.72, 4.49], [8.48, 8.38, 3.42], [9.35, 6.31, 8.01], [9.01, 6.36, 5.04], [3.79, 8.01, 8.85], [6.61, 5.81, 3.51], [2.18, 3.15, 3.43], [6.67, 5.45, 6.35], [2.98, 8.57, 6.4], [7.99, 2.98, 4.79], [2.7, 0.61, 8.85], [5.66, 8.25, 2.49], [4.24, 6.32, 5.38], [10.17, 7.15, 1.91], [6.36, 1.53, 6.58], [0.92, 8.96, 10.08], [1.94, 5.03, 6.05], [7.7, 3.4, 1.72], [4.32, 5.19, 2.56], [0.76, 7.2, 6.74], [10.06, 0.31, 3.66], [5.59, 10.63, 1.79], [1.25, 6.47, 9.24], [6.44, 8.22, 5.8], [10.57, 2.45, 1.62], [9.75, 4.61, 3.14], [0.87, 0.1, 1.76], [9.89, 1.47, 6.57], [0.28, 1.34, 9.63], [7.38, 1.3, 2.96], [5.25, 5.8, 10.29], [4.92, 9.84, 7.22], [5.04, 2.51, 2.93], [3.14, 0.29, 3.28], [5.25, 1.13, 9.42], [5.0, 3.73, 5.24], [7.26, 4.05, 9.79], [2.05, 4.8, 0.84], [6.56, 7.21, 8.15], [7.59, 1.4, 10.49], [2.92, 4.29, 8.96], [5.27, 3.44, 8.15], [0.46, 10.06, 7.49], [10.19, 4.3, 6.07], [8.17, 3.36, 7.63], [9.85, 4.68, 0.08], [1.66, 0.53, 5.41], [3.39, 8.58, 4.07], [1.72, 8.51, 2.14], [5.47, 0.04, 4.66], [2.83, 2.42, 7.16], [4.82, 3.08, 0.41], [6.07, 9.15, 10.15], [7.56, 6.08, 1.2], [1.57, 6.07, 3.54]]}}, "density": {"method": "The volume that VASP's r²SCAN+rVV10 gave after the learned potential's quench.", "known_error": "It was 4% from the measured density (root mean square) in 45 oxide glasses and dense films.", "g_per_cm3": 9.13}, "thermal_conductivity": {"method": "Calculated by the harmonic theory of Allen and Feldman, in r²SCAN+rVV10 without spin, by our plane-wave PAW DFT code. That relaxed the cell's atoms again at its volume, to 0.003 eV/Å, and found its force constants by perturbation theory, at 500 eV and Γ. They were interpolated to 4×4×4 wavevectors, with the long-ranged forces of the Born charges. A mode's diffusivity sums its couplings to the others by the heat flux, and we gave that sum's delta function a Gaussian's standard deviation of 1.2 meV, which is four spacings of the lower half of the modes. The modes have Bose–Einstein statistics, and the structure is frozen at every temperature. Anharmonicity, the long free paths of sound waves, any electrons' heat and a film's interfaces are left out.", "known_error": "It usually reads low, and it failed its check on films. For about 55 bulk oxide glasses at room temperature, it gave a median 0.8 of the measured value, and 0.65 to 1.1 for eight in ten. About a quarter of those were measured as diffusivities, which we multiplied by our own heat capacities. For 19 oxide and nitride films the median was 0.8 too, but that range was 0.5 to 1.6, and it predicted the changes between one laboratory's films no better than assuming none. In–Zn and In–Ga–Zn oxides read 0.45 to 0.75, and no oxide of Hf or Zr could be checked. Other temperatures are nearly unchecked, and the cold values can be much lower still, as Si₃N₄'s was at 100 K.", "at_300_k_w_per_m_k": 0.824, "along_x_y_and_z_at_300_k_w_per_m_k": [0.813, 0.836, 0.825], "by_temperature_w_per_m_k": {"100 K": 0.405, "150 K": 0.557, "200 K": 0.674, "250 K": 0.761, "300 K": 0.824, "400 K": 0.904, "500 K": 0.949, "600 K": 0.977}}, "dielectric_response": {"method": "Perturbation theory in r²SCAN+rVV10 by our DFT code, on a shifted 2×2×2 mesh, with the ions' part from the harmonic modes at Γ. One soft mode can dominate that part in a cell.", "known_error": "These weren't themselves checked against measurements. In 356 oxide cells both constants were a median 2% above those of a method in VASP, whose static constant erred by about 25% against measured oxides. That one was 1.6 to 1.8 times too high for five of nine films with much La or Zr, and only 0.4 to 0.6 of the four highest measured constants, those of Nb₂O₅, SrTa₂O₆, LaLuO₃ and a bismuth borate.", "electronic_dielectric_constant": 4.32, "static_dielectric_constant": 19.9, "mean_born_charges_e": {"Ge": 3.73, "Hf": 4.98, "O": -2.43}}, "run_times": ["r²SCAN+rVV10 relaxation, perturbation theory with a field and Allen–Feldman sums in our DFT code (99 atoms): 876 s on 16 vCPUs (AMD EPYC)."]}